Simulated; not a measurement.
{"formula": "LiFePO4", "space_group": "Pnma", "property": "relaxed structure and ground state", "method": {"name": "MS2", "program": "VASP 6.6.1", "in_general": "The crystal is relaxed with density functional theory in VASP, a plane-wave PAW code, using MS2, a meta-GGA functional, with spin. DFT starts from a learned potential's guess (PET-MAD or PET-OMat) where that lies near the starting structure, and from the starting structure too where the guess goes far. A few collinear magnetic orders are tried wherever a moment survives, and the relaxation keeps the starting symmetry unless such an order lowers it. All this is at 0 K, for perfectly ordered crystals, without zero-point energy, spin–orbit coupling, a Hubbard U or long-range dispersion forces. VASP gives the energies, forces and stresses, and our own optimiser moves the atoms and the cell, with the stress corrected for the finite cutoff. In our tests, runs on one structure settled in states up to 0.17 eV per atom apart, and volumes were up to 8% too small."}, "values": {"volume_Å3_per_atom": 10.28, "density_g_per_cm3": 3.64, "formation_energy_eV_per_atom": -2.07, "band_gap_eV": 1.65, "least_direct_gap_eV": 1.67, "magnetic_order": "antiferromagnetic", "net_spin_moment_μB_per_formula_unit": 0.0, "largest_atomic_spin_moment_μB": 3.34}, "structure": {"cell": {"a": 10.296, "b": 5.986, "c": 4.67}, "sites": [["Li", "4a", 0, 0, 0], ["Fe", "4c", 0.218, 0.25, 0.4739], ["P", "4c", 0.4055, 0.25, 0.9205], ["O", "4c", 0.043, 0.25, 0.7098], ["O", "4c", 0.4057, 0.25, 0.2466], ["O", "8d", 0.1665, 0.5456, 0.2878]], "relaxed_in": "MS2", "starting_structure": "a measured one from the Crystallography Open Database", "before_relaxation": {"space_group": "Pnma", "cell": {"a": 10.336, "b": 6.006, "c": 4.693}, "sites": [["Li", "4a", 0, 0, 0], ["Fe", "4c", 0.2178, 0.25, 0.4749], ["P", "4c", 0.4051, 0.25, 0.9184], ["O", "4c", 0.0426, 0.25, 0.7055], ["O", "4c", 0.4029, 0.25, 0.2431], ["O", "8d", 0.1657, 0.5468, 0.285]]}}, "measured": ["Measured at 293 K: a = 10.336 Å, b = 6.006 Å and c = 4.693 Å (Janssen et al., Chemistry of Materials, 2013; COD 4001845). The relaxed volume is 1.2% smaller. In the measured cell, the relaxed fractional coordinates put every atom within 0.04 Å of its measured place."], "notes_on_the_results": {"notes": ["Relaxed LiFePO₄: space group Pnma, 28 atoms in the primitive cell, 10.28 Å³ per atom, 3.64 g/cm³", "Neighbours: Li has 6 O (2 at 2.07, 2 at 2.14 and 2 at 2.20 Å) [LiO₆ octahedron, angles 71 to 109°]. Fe has 6 O at 2.04 to 2.25 Å [FeO₆ octahedron, uneven bonds, angles 66 to 120°]. P has 4 O (1 at 1.52, 1 at 1.54 and 2 at 1.56 Å). O1 has 1 P at 1.54 Å, 2 Li at 2.07 Å and 1 Fe at 2.11 Å. O2 has 1 P at 1.52 Å, 2 Li at 2.14 Å and 1 Fe at 2.21 Å. O3 has 1 P at 1.56 Å, 2 Fe at 2.04 and 2.25 Å and 1 Li at 2.20 Å. The shortest Li–Li distance is 2.99 Å, Li–Fe 3.27 Å and Fe–Fe 3.85 Å.", "Formation energy: −2.070 eV per atom, from bcc Li (space group Im-3m), ferromagnetic bcc Fe (space group Im-3m), black P (space group Cmce; measured enthalpies usually start from red P or else from white P, which lies higher) and O₂ molecules.", "Magnetism: antiferromagnetic, with no net moment. Spins are opposed in all of the Fe–Fe pairs at 3.85 Å and in none at 4.67 Å. The spins form alternating (010) layers, 3.0 Å apart. The moments within atomic spheres, whose radii are about 0.4 of each atom's shortest bond and so grow with it, are Fe ±3.34 μB.", "This is the lowest state found from 14 collinear starts. On the structure relaxed from parallel spins, rougher runs with fewer k-points give the states these energies in meV per Fe, by the share of Fe–Fe pairs that are opposed: this order (all at 3.85 Å, all at 5.40 Å and none at 5.56 Å), −28; half at 3.85 Å, half at 5.40 Å and none at 5.56 Å, −24; half at 3.85 Å, half at 5.40 Å and all at 5.56 Å, −23; all at 3.85 Å, none at 5.40 Å and all at 5.56 Å, −23; parallel, 0. With the full k-points, and relaxed only where that promised a gain, this state lies 28 meV per Fe below parallel spins. Relaxing this order promised next to no gain, so its structure is the one to which the parallel start relaxed. The list leaves out further states, from −19.3 up.", "Band gap (MS2): 1.65 eV, indirect, from the zone-boundary point k = (0, 0.5, 0.5) to a point near k = (0, 0, 0.28). The least direct gap is 1.67 eV, at a point near k = (0, 0, 0.33). Here k is in the reciprocal axes of the conventional cell."]}, "run_times": {"this_calculation": ["The learned potential PET-OMat, first guess at the structure, which DFT may not use (28 atoms): 9 s on 4 vCPUs (Intel Xeon).", "VASP, MS2 single point, 10 runs (28 atoms, light settings): from 7.3 min (18 k-points) to 21 min (16 k-points, spin-polarised) on 4 vCPUs, summing to 2.6 h.", "VASP, MS2 single point, 11 runs: from 7.1 min (28 atoms, 80 k-points) to 26 min (56 atoms, 12 k-points, spin-polarised, light settings) on 16 vCPUs, summing to 3.3 h.", "The learned potential PET-OMat, finite-difference Hessian to precondition DFT's relaxation, 2 runs (28 atoms): 12 to 15 s each on 4 vCPUs.", "VASP, MS2 relaxation, 2 runs (28 atoms, 16 k-points): 19 min (8 steps) and 59 min (spin-polarised, 5 steps) on 16 vCPUs (AMD EPYC).", "VASP, MS2 single point with band energies (28 atoms, 105 k-points, bands at 100 k-points, spin-polarised): 78 min on 16 vCPUs (AMD EPYC).", "Together these used 105 vCPU-hours."]}}